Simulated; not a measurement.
{"material": "amorphous SiO₂/largely crystalline HfO₂ with an oxide layer of 75% V and 25% Lu", "family": "dipole layers between amorphous silica and largely crystalline hafnia", "design": {"dopant": "Lu", "codopant": "V", "share": 75}, "added_cations_1e14_per_cm2": {"Lu": 1.81, "V": 5.44}, "method": "Learned potentials made this structure. NEP89 quenched the two films, and PET-MAD relaxed them, and then, with every mass set to 25 u, melted the middle of the stack at 5000 K, held it at 3200 K for 4.5 ps, cooled it to 1400 K in 9 ps and then to 100 K, and relaxed it. r²SCAN at 500 eV (PAW, Γ point, dipole correction) then relaxed it for up to 12 steps, towards 0.12 eV/Å. Atoms tagged 0 stayed where the potentials put them, and those tagged 2 moved as one body. The undoped stacks' and crystalline oxides' values were calculated beforehand in the DFT code, with the same PAW files. A threshold shift is the vacuum step of a blank, which is the same stack with a layer of HfO₂, less this stack's.", "check_against_measurements": "This method missed its check: for six elements, differences between mean shifts were 0.32 V off, where 0.25 was allowed and predicting no change gives 0.44. That supports a large change's direction, and not its size. The other quantities are unchecked. No measured shift was compared for Lu. No measured shift was compared for V.", "limits": "There is no silicon channel, gate metal or fixed charge, and the layer was put at the interface by hand. The potentials have no explicit long-range electrostatics. PET-MAD's energies favour large dipoles more than r²SCAN's do, so it probably exaggerates differences between layers. The slab's free faces can set its gap. The melt's height is fixed by an assumed volume for each oxide, which the added thickness mostly repeats.", "note": "This is one small glass. Its step scatters from glass to glass by 0.6 to 1.2 V, depending on the layer, so only the mean of many is a prediction. A state's shares are as the DFT code divides it among the atoms, and another division would give other shares.", "zero_of_the_shifts": "The blank only adds HfO₂ to HfO₂, which should shift nothing, yet its vacuum step lies 0.26 ± 0.05 V from that of the stack with no layer, for an unknown cause. So the zero of these shifts is unsure by about that much, and those from the blank were mostly more negative than the measured ones. This layer's mean shift is negative from the blank and positive from the stack with no layer, so the calculation doesn't show which way it moves a threshold.", "threshold_shift_of_all_cells_V": {"mean": -0.112, "standard_error": 0.066, "cells": 127, "mean_from_the_stack_with_no_layer": 0.15}, "r2SCAN": {"vacuum_step_hafnia_less_silica_eV": -1.576, "slab_gap_eV": 1.688, "highest_filled_state_shares": {"O": 0.92, "Si": 0.0, "Hf": 0.03, "V": 0.03, "Lu": 0.02}, "lowest_empty_state_shares": {"O": 0.23, "Si": 0.0, "Hf": 0.01, "V": 0.76, "Lu": 0.0}, "threshold_shift_V": 0.148, "largest_force_left_eV_per_angstrom": 0.064, "dopants": {"Lu": {"effective_coordination_number": 4.57, "oxygen_bond_angstrom": 2.169, "share_of_its_oxygens_on_Si": 0.4, "share_of_its_oxygens_on_Hf": 0.4}, "V": {"effective_coordination_number": 4.06, "oxygen_bond_angstrom": 1.74, "share_of_its_oxygens_on_Si": 0.09, "share_of_its_oxygens_on_Hf": 0.61}}, "Si_O_Si_bridges": 44, "oxygens_on_one_Si": 8, "O_O_bonds": 0}, "structure_from_the_learned_potentials": {"cell_angstrom": [10.5, 10.5, 30.0], "elements": "O Si Si Si O O O Si O O O Si Si O Si O Si Si Si O Si O O Si O O O Si Si O O O O O Si O O Si O O Si O O O O Si O O Si O O O O Si O Si O O O Si Si O O Si O O O O O O O O O O O O O O O Hf O O O Hf O O O Hf O O Hf O Hf O O O O Hf O O O Hf O O Hf O O Hf Hf Hf O O O Hf O Hf O O O O O Hf Hf Hf Hf O O O Hf Hf O O Hf O O O Hf Hf Hf O Hf O O O O O O O O V O O V V O O O O O V O Lu O O Lu O V O V O", "tags": "00111100000110111001000110100110001110100111110011010100111110001101111012212111111212121221211121122221122121122121221212122111122212221121222111111111111111111111111111", "positions_angstrom": [[3.377, 3.662, 6.015], [4.443, 4.417, 6.999], [7.233, 6.655, 9.142], [4.138, 1.627, 13.254], [7.539, 6.845, 12.745], [2.287, 6.011, 11.333], [4.053, 10.207, 8.464], [3.452, 9.07, 7.461], [10.32, 10.194, 5.829], [0.429, 7.787, 7.112], [9.6, 4.135, 7.327], [3.837, 8.661, 11.78], [4.992, 0.19, 9.727], [0.727, 4.237, 5.371], [5.146, 4.495, 13.82], [4.873, 1.827, 9.86], [1.36, 7.363, 11.311], [1.226, 7.245, 8.46], [0.24, 4.218, 8.445], [4.291, 5.701, 13.171], [5.361, 7.169, 6.943], [0.87, 9.965, 8.284], [9.397, 2.346, 5.338], [7.651, 8.443, 12.994], [0.793, 1.11, 10.244], [4.699, 8.564, 6.557], [8.59, 2.298, 11.695], [9.644, 3.925, 5.74], [10.428, 0.563, 8.959], [2.258, 8.684, 11.421], [9.092, 10.405, 9.544], [4.219, 6.012, 6.876], [7.773, 5.666, 7.971], [6.551, 6.678, 5.951], [1.675, 2.04, 11.28], [4.185, 3.19, 13.74], [10.076, 3.728, 9.82], [0.819, 9.331, 6.784], [5.657, 4.721, 15.286], [2.749, 7.837, 8.299], [1.814, 3.294, 6.218], [8.124, 7.961, 9.493], [2.761, 1.406, 12.334], [3.815, 8.617, 13.38], [6.597, 4.335, 12.866], [3.893, 5.83, 11.602], [6.019, 4.172, 6.606], [0.948, 5.666, 8.557], [7.902, 9.478, 10.062], [6.532, 10.198, 9.552], [9.992, 1.498, 7.705], [0.985, 8.384, 15.248], [1.41, 1.772, 5.808], [4.062, 3.247, 9.927], [2.364, 9.515, 6.333], [7.235, 5.285, 6.461], [1.819, 9.264, 17.705], [2.533, 2.972, 10.293], [0.584, 7.62, 9.923], [9.687, 3.416, 11.383], [7.546, 5.422, 11.995], [4.112, 3.984, 8.524], [5.928, 7.349, 8.471], [10.37, 1.303, 6.124], [7.049, 5.718, 10.467], [9.053, 4.818, 11.983], [1.483, 3.366, 7.816], [7.997, 9.317, 11.678], [4.479, 9.939, 11.062], [0.39, 7.233, 12.627], [4.5, 4.473, 10.933], [8.346, 4.826, 5.345], [6.341, 9.039, 13.628], [3.407, 5.363, 22.844], [10.406, 0.112, 22.841], [8.671, 0.407, 17.428], [6.906, 7.891, 22.654], [5.252, 1.616, 20.834], [10.45, 4.59, 18.677], [3.514, 8.255, 20.616], [6.977, 10.096, 19.332], [1.772, 9.331, 20.487], [5.942, 0.539, 16.784], [10.407, 3.889, 24.23], [7.872, 0.411, 14.687], [8.655, 2.596, 24.602], [6.817, 4.858, 19.265], [1.656, 1.226, 23.124], [1.555, 4.097, 20.786], [5.156, 7.848, 24.61], [3.407, 3.888, 24.227], [8.546, 5.302, 17.2], [5.158, 1.225, 23.124], [1.6, 6.838, 21.074], [8.589, 6.843, 21.046], [0.071, 3.788, 16.095], [3.405, 2.637, 22.641], [4.855, 9.33, 14.857], [5.069, 9.392, 20.983], [1.66, 5.036, 24.661], [3.406, 0.11, 22.838], [8.656, 6.481, 23.141], [1.656, 2.595, 24.595], [5.345, 2.965, 18.469], [1.594, 5.682, 19.41], [8.657, 10.292, 24.658], [10.407, 5.365, 22.849], [6.801, 8.427, 20.638], [10.406, 9.145, 24.237], [1.486, 0.381, 19.162], [5.2, 6.812, 20.904], [5.156, 2.594, 24.596], [10.399, 2.641, 22.643], [8.687, 5.718, 19.369], [5.157, 5.035, 24.66], [10.355, 8.345, 20.615], [10.398, 7.892, 22.655], [8.654, 7.849, 24.616], [10.343, 7.027, 19.156], [6.905, 2.639, 22.642], [8.941, 8.523, 14.046], [8.656, 1.229, 23.127], [6.777, 3.152, 20.509], [5.159, 6.477, 23.138], [6.908, 3.888, 24.229], [8.871, 1.403, 20.931], [3.37, 1.17, 18.99], [7.437, 1.894, 19.019], [5.44, 0.96, 18.75], [3.407, 9.144, 24.233], [6.908, 5.364, 22.846], [1.658, 10.291, 24.655], [10.449, 2.943, 20.485], [5.155, 10.291, 24.656], [1.654, 7.849, 24.608], [8.658, 5.037, 24.662], [4.78, 5.429, 19.402], [3.385, 2.804, 20.451], [6.907, 9.143, 24.236], [3.148, 4.318, 19.004], [1.657, 6.478, 23.138], [6.907, 0.111, 22.841], [3.404, 7.889, 22.653], [8.581, 9.4, 20.924], [4.107, 0.624, 14.536], [1.379, 6.302, 17.135], [10.042, 6.19, 15.128], [3.529, 8.081, 16.048], [3.259, 6.872, 19.135], [10.272, 5.131, 16.825], [5.593, 1.451, 12.575], [4.923, 8.793, 18.495], [8.567, 0.35, 19.486], [5.975, 7.763, 17.671], [4.96, 4.102, 20.936], [0.602, 2.972, 12.08], [0.216, 1.865, 18.858], [6.303, 8.367, 16.163], [1.669, 1.509, 20.962], [1.995, 7.968, 16.674], [7.325, 7.462, 18.827], [7.368, 2.076, 13.323], [8.733, 4.06, 20.624], [7.542, 2.634, 15.808], [6.587, 4.147, 17.01], [10.111, 9.921, 19.23], [7.58, 0.947, 16.242], [5.392, 6.13, 17.547], [10.342, 7.558, 14.245], [4.513, 7.284, 11.169]]}, "structure_after_r2SCAN": {"cell_angstrom": [10.5, 10.5, 30.0], "elements": "O Si Si Si O O O Si O O O Si Si O Si O Si Si Si O Si O O Si O O O Si Si O O O O O Si O O Si O O Si O O O O Si O O Si O O O O Si O Si O O O Si Si O O Si O O O O O O O O O O O O O O O Hf O O O Hf O O O Hf O O Hf O Hf O O O O Hf O O O Hf O O Hf O O Hf Hf Hf O O O Hf O Hf O O O O O Hf Hf Hf Hf O O O Hf Hf O O Hf O O O Hf Hf Hf O Hf O O O O O O O O V O O V V O O O O O V O Lu O O Lu O V O V O", "tags": "00111100000110111001000110100110001110100111110011010100111110001101111012212111111212121221211121122221122121122121221212122111122212221121222111111111111111111111111111", "positions_angstrom": [[3.377, 3.662, 6.015], [4.443, 4.417, 6.999], [7.245, 6.683, 9.121], [4.069, 1.802, 13.263], [7.562, 6.964, 12.779], [2.192, 6.098, 11.317], [4.053, 10.207, 8.464], [3.452, 9.07, 7.461], [10.32, 10.194, 5.829], [0.429, 7.787, 7.112], [9.6, 4.135, 7.327], [3.801, 8.707, 11.709], [4.978, 0.228, 9.71], [0.727, 4.237, 5.371], [5.06, 4.704, 13.851], [4.807, 1.854, 9.853], [1.305, 7.473, 11.268], [1.226, 7.245, 8.46], [0.24, 4.218, 8.445], [4.136, 5.808, 13.14], [5.361, 7.169, 6.943], [0.87, 9.965, 8.284], [9.397, 2.346, 5.338], [7.618, 8.578, 12.949], [0.768, 1.135, 10.253], [4.699, 8.564, 6.557], [8.492, 2.389, 11.625], [9.644, 3.925, 5.74], [10.428, 0.563, 8.959], [2.238, 8.775, 11.296], [9.081, 10.433, 9.517], [4.219, 6.012, 6.876], [7.773, 5.666, 7.971], [6.551, 6.678, 5.951], [1.606, 2.116, 11.273], [4.198, 3.33, 13.847], [10.036, 3.788, 9.82], [0.819, 9.331, 6.784], [5.526, 5.113, 15.292], [2.749, 7.837, 8.299], [1.814, 3.294, 6.218], [8.126, 8.003, 9.432], [2.702, 1.567, 12.357], [3.731, 8.657, 13.309], [6.505, 4.529, 12.89], [3.797, 5.888, 11.562], [6.019, 4.172, 6.606], [0.948, 5.666, 8.557], [7.881, 9.514, 9.999], [6.518, 10.249, 9.505], [9.992, 1.498, 7.705], [0.956, 8.769, 15.193], [1.41, 1.772, 5.808], [4.004, 3.276, 9.929], [2.364, 9.515, 6.333], [7.235, 5.285, 6.461], [1.722, 9.821, 17.618], [2.46, 3.04, 10.275], [0.516, 7.656, 9.882], [9.617, 3.488, 11.366], [7.52, 5.551, 12.016], [4.112, 3.984, 8.524], [5.928, 7.349, 8.471], [10.37, 1.303, 6.124], [7.044, 5.807, 10.484], [8.997, 4.875, 12.024], [1.483, 3.366, 7.816], [7.991, 9.372, 11.606], [4.498, 9.988, 11.06], [0.34, 7.47, 12.591], [4.413, 4.513, 10.942], [8.346, 4.826, 5.345], [6.276, 9.17, 13.502], [3.294, 6.102, 22.759], [10.293, 0.851, 22.756], [8.546, 0.992, 17.448], [6.793, 8.629, 22.569], [5.139, 2.336, 20.791], [10.337, 5.204, 18.699], [3.412, 8.948, 20.512], [6.86, 10.823, 19.29], [1.686, 10.032, 20.384], [5.829, 1.233, 16.835], [10.294, 4.628, 24.145], [7.654, 0.762, 14.732], [8.542, 3.334, 24.516], [6.718, 5.548, 19.214], [1.543, 1.965, 23.039], [1.454, 4.786, 20.738], [5.043, 8.587, 24.524], [3.294, 4.627, 24.142], [8.472, 5.848, 17.155], [5.045, 1.964, 23.039], [1.503, 7.557, 20.986], [8.484, 7.561, 20.964], [-0.028, 4.201, 16.221], [3.292, 3.376, 22.556], [4.767, 9.5, 14.708], [4.936, 10.126, 20.884], [1.547, 5.774, 24.576], [3.293, 0.849, 22.753], [8.543, 7.22, 23.056], [1.543, 3.334, 24.51], [5.198, 3.679, 18.471], [1.487, 6.352, 19.362], [8.544, 11.031, 24.573], [10.294, 6.104, 22.763], [6.671, 9.142, 20.536], [10.292, 9.884, 24.152], [1.378, 1.069, 19.068], [5.091, 7.523, 20.8], [5.044, 3.333, 24.511], [10.286, 3.379, 22.558], [8.582, 6.394, 19.326], [5.044, 5.773, 24.574], [10.256, 9.024, 20.521], [10.284, 8.631, 22.57], [8.541, 8.588, 24.531], [10.242, 7.682, 19.078], [6.792, 3.377, 22.556], [8.886, 8.79, 14.011], [8.543, 1.967, 23.042], [6.673, 3.867, 20.455], [5.046, 7.216, 23.052], [6.795, 4.626, 24.144], [8.757, 2.118, 20.85], [3.254, 1.853, 18.919], [7.325, 2.632, 18.937], [5.31, 1.664, 18.756], [3.294, 9.882, 24.148], [6.796, 6.102, 22.761], [1.545, 11.029, 24.57], [10.331, 3.634, 20.402], [5.042, 11.029, 24.571], [1.541, 8.588, 24.523], [8.545, 5.775, 24.577], [4.674, 6.107, 19.306], [3.267, 3.517, 20.376], [6.794, 9.882, 24.15], [3.032, 5.003, 18.933], [1.544, 7.217, 23.053], [6.794, 0.849, 22.756], [3.291, 8.627, 22.568], [8.473, 10.106, 20.818], [3.998, 0.771, 14.516], [1.268, 6.819, 17.126], [10.049, 6.543, 15.098], [3.489, 8.482, 16.081], [3.129, 7.556, 19.006], [10.192, 5.609, 16.835], [5.491, 1.606, 12.54], [4.901, 9.337, 18.48], [8.482, 1.034, 19.409], [5.948, 8.364, 17.598], [4.838, 4.824, 20.862], [0.514, 3.02, 12.077], [0.044, 2.505, 18.788], [6.294, 9.01, 16.107], [1.536, 2.21, 20.863], [1.935, 8.461, 16.681], [7.3, 8.15, 18.741], [7.253, 2.317, 13.26], [8.618, 4.767, 20.604], [7.492, 3.133, 15.702], [6.55, 4.64, 17.0], [10.035, 10.577, 19.168], [7.442, 1.482, 16.232], [5.374, 6.738, 17.448], [10.338, 7.894, 14.201], [4.454, 7.317, 11.105]]}, "run_times": ["melt and quench of 2 cells with the learned potential PET-MAD, 64 runs (170 atoms): 2,165 to 5,495 s each on 4 vCPUs (AMD EPYC, Intel Xeon).", "r²SCAN relaxation, 128 runs (170 atoms): 115 to 897 s each on 16 vCPUs (AMD EPYC, Intel Xeon).", "HSE06 single point, 4 runs (170 atoms): 672 to 1,406 s each on 16 vCPUs (AMD EPYC, Intel Xeon)."]}